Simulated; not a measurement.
{"formula": "ZnIn2TiO6", "space_group": "R3", "property": "elastic stiffness", "method": {"name": "r²SCAN, from the stresses under strains of about 1% with the atoms relaxed, at 0 K", "program": "dft", "known_error": "In our tests of r²SCAN on semiconductors and insulators without moments, the bulk modulus was typically 6% from the measured one (167 crystals), and the shear modulus 4%, mostly too high (57)."}, "notes": ["The constants are the independent ones, in Voigt's notation, with x along a and y in the plane of a and b.", "The first three moduli are a polycrystal's, as Hill's means of Reuss's and Voigt's bounds, and they give the sound speeds and the Debye temperature. The hydrostatic bulk modulus is a single crystal's, in the limit of zero pressure. The minimum conductivity is Cahill's estimate of what vibrations alone would carry in the same solid fully disordered, at high temperature, and isn't the crystal's.", "An elastically stable crystal can still have unstable vibrations.", "The remaining notes are on the crystal's structure and ground state.", "The gap in r²SCAN is typically 20 to 30% too narrow, by our tests."], "caution": "The crystal's structure or ground state is in some doubt; see the notes after the results.", "values": {"bulk_modulus_GPa": 128, "shear_modulus_GPa": 56.6, "young_modulus_GPa": 148, "poisson_ratio": 0.31, "elastically_stable": true, "elastic_constants_GPa": {"C11": 269, "C12": 128, "C13": 62.5, "C33": 168, "C44": 45.4, "C14": 21.5, "C15": 4.6}, "density_g_per_cm3": 6.3, "hydrostatic_bulk_modulus_GPa": 122, "bulk_modulus_bounds_GPa": [122, 135], "shear_modulus_bounds_GPa": [50.6, 62.5], "universal_anisotropy_index": 1.3, "bulk_over_shear_modulus": 2.27, "young_moduli_along_x_y_z_GPa": [179, 179, 149], "linear_compressibilities_along_x_y_z_per_TPa": [1.79, 1.79, 4.61], "longitudinal_sound_speed_km_per_s": 5.69, "transverse_sound_speed_km_per_s": 3.0, "mean_sound_speed_km_per_s": 3.35, "debye_temperature_K": 441, "minimum_lattice_thermal_conductivity_W_per_m_K": 1.3}, "structure": {"cell": {"a": 5.313, "c": 14.198}, "sites": [["Zn", "3a", 0, 0, 0], ["In", "3a", 0, 0, 0.2727], ["In", "3a", 0, 0, 0.7727], ["Ti", "3a", 0, 0, 0.4857], ["O", "9b", 0, 0.3687, 0.2114], ["O", "9b", 0.0511, 0.6822, 0.0506]], "relaxed_in": "r²SCAN", "starting_structure": "a calculated one from the Alexandria database"}, "ground_state": {"method": "r²SCAN", "program": "dft", "energy_above_hull_meV_per_atom": 49, "magnetic_order": "none"}, "notes_on_the_results": {"notes": ["The remaining notes are on the crystal's structure and ground state.", "The crystal's relaxation moved far from the starting structure."]}, "run_times": {"this_property": ["r²SCAN relaxation in a fixed cell for the elastic constants, 5 runs (10 atoms, 196 k-points): from 7 s (1 step) to 23 s (5 steps) on 16 vCPUs (AMD EPYC), summing to 87 s."]}}